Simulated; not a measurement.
{"formula": "MgTe", "space_group": "P6_3mc", "property": "point defect", "of": {"defect": "Al on Mg's site"}, "method": {"name": "HSE06 supercell at one k-point, with the atoms held where r²SCAN+rVV10 left them after a search in PBEsol, and corrected for its size", "program": "VASP 6.6.1, with our DFT code for the band gap and the permittivities, and pydefect 0.10.1 for the correction", "known_error": "Twenty donors' levels were 0.13 eV from measured ones on average, but the eight deeper than 0.1 eV were 0.3 off and the worst 1.2."}, "notes": ["Charges from +1 to −3 were calculated, in a supercell of 48 atoms whose images lie 11.8 Å apart. There, at one mean-value k-point, away from Γ, VASP relaxed 17 defect structures with PBEsol, and then, with r²SCAN+rVV10, the best at each charge that the defect held. A relaxation stops, often at its first step in the second functional, once it is predicted to gain under 4 meV more in the first or 8 meV in the second, and that gain is counted. One that runs out of steps may have up to 50 meV left. The size correction (after Kumagai and Oba) uses a static permittivity of 7.1 to 7.5 by axis.", "The remaining notes are on the crystal's structure and ground state.", "The gap in r²SCAN+rVV10 is typically 20 to 30% too narrow, by our tests.", "With spin–orbit coupling a gap in r²SCAN+rVV10 is usually too narrow, so it needn't be nearer the real one than the gap without."], "caution": "Some of these results are doubtful; see the notes after them.", "structure": {"cell": {"a": 4.559, "c": 7.426}, "sites": [["Mg", "2b", "1/3", "2/3", 0], ["Te", "2b", "1/3", "2/3", 0.3762]], "relaxed_in": "r²SCAN+rVV10", "starting_structure": "a measured one from the Crystallography Open Database"}, "values": {"host_band_gap_eV": 3.38, "stable_charges": null, "transition_levels": [{"charges": "+1/-1", "above_valence_band_eV": null, "below_conduction_band_eV": null}]}, "ground_state": {"method": "r²SCAN+rVV10", "program": "our DFT code", "energy_above_hull_meV_per_atom": 0, "magnetic_order": "none"}, "notes_on_the_results": {"notes": ["VASP then ran HSE06 on four of the defect's structures and on the perfect cell, with the atoms held. Those are the states that were stable in r²SCAN or might become so, and the hybrid hasn't tested any other charge. The valence-band top is the perfect cell's highest level, moved by r²SCAN's step from its k-point to the true top, and the gap of 3.4 eV is HSE06's by our DFT code. These values leave out spin–orbit coupling, which narrows the ground state's gap by 0.26 eV.", "As the Fermi level rises through the gap, the defect's charge seems to go from +1 to −1. (+1/−1) isn't settled: at a charge of 0, the study in r²SCAN, with self-interaction taken out, traps its electron, and the hybrid binds it less than that study does, and by under 0.6 eV if at all, on a structure from that study. Whatever that state's energy, the charges +1 and −1 cross 2.74 eV above the valence-band top and 0.63 eV below the conduction-band bottom, so the donor level is at least that deep. The charge of −1 may not be stable at all, since the state at a charge of 0 may lie lower.", "Counting from the valence-band top, the study from r²SCAN+rVV10's energies, in the same gap, has (+1/0) at 2.43 eV; (0/−1) unsettled at 3.06 eV. That study's energy at a charge of 0 isn't plain r²SCAN's, whose self-interaction tends to spread a carrier. The trapped electron's energy is taken from its orbital, as calculated in the same structure without that carrier. Not all of that study's levels are settled.", "At a charge of +1, it has 4 Te at 2.65 Å, where Mg had 4 Te at 2.79 Å. At a charge of −1, it has 3 Te at 2.81 to 2.87 Å and 2 Mg at 3.08 Å, where Mg had 4 Te at 2.79 Å, and lies 2.0 Å off the site.", "With self-interaction taken out, the study in r²SCAN traps an electron 0.94 eV from the conduction-band bottom, at a charge of 0. Methods can differ by half an eV or more on such a carrier, even on one structure.", "These further numbers aren't settled. A state at a charge of 0 isn't counted, since a carrier is bound less than in r²SCAN with its self-interaction taken out. If it is counted, then by HSE06's own states, at +1, 0 and −1, the metastable (+1/0) lies 0.51 eV below the conduction-band bottom.", "At a charge of −1 it has moved so far that it is really an interstitial beside a vacancy. Only the nearest neighbours are listed, so longer bonds may be left out.", "HSE06 often makes so wide a gap too narrow, by a few tenths of an eV or, in the widest, by over 2 eV, so levels may lie further from one edge or both than is given, and one just inside the true gap may be missed."]}, "run_times": {"this_property": ["Our DFT code, r²SCAN single point, 2 runs (4 atoms): 2 s (75 k-points) and 3 s (320 k-points) on 4 vCPUs (AMD EPYC).", "Our DFT code, r²SCAN single point with band energies, 3 runs (4 atoms): from 2 s (75 k-points, bands at 3 k-points) to 5 s (75 k-points, bands at 60 k-points) on 4 vCPUs (AMD EPYC), summing to 10 s.", "Our DFT code, HSE06 single point with band energies (4 atoms, 48 k-points, bands at 3 k-points): 14 s on 16 vCPUs (Intel Xeon).", "Our DFT code, r²SCAN DFPT Γ-point phonons, permittivity and Born charges with their ground state (4 atoms, 75 k-points, 600-point k-mesh for the field's response in a reduced basis): 68 s on 4 vCPUs (AMD EPYC).", "pydefect, finite-size charge corrections, 26 runs: 2 to 3 s each on 4 vCPUs, summing to 58 s.", "Its runs, timed or not, include those on the perfect crystal, and the semilocal search for the defect's structures."]}}